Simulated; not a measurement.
{"formula": "Na2HgGeO4", "space_group": "Pmn2_1", "property": "Bader charges", "method": {"name": "r²SCAN, with Bader's analysis of the density", "program": "our DFT code", "known_error": "In our tests on over 100 crystals, our DFT code's and VASP's mean charges of an element differed by 0.01 e in the median, and by about 0.3 e at most, in perchlorates, where our DFT code's match a calculation with all the electrons."}, "notes": ["A Bader charge is not an oxidation state: in a salt it's usually smaller, and in an alloy it also counts how the atoms share the space.", "Our own script averages the atoms' charges, and gives any maximum of the density on a bond between two like atoms of a non-metal or metalloid to those atoms.", "The values leave out spin–orbit coupling.", "The remaining notes are on the crystal's structure and ground state.", "The gap in r²SCAN is typically 20 to 30% too narrow, by our tests."], "values": {"mean_charges_e": {"Na": 0.87, "Hg": 0.96, "Ge": 2.41, "O": -1.28}, "mean_basin_volumes_Å3": {"Na": 8.8, "Hg": 23.3, "Ge": 8.2, "O": 17.2}}, "structure": {"cell": {"a": 6.786, "b": 6.206, "c": 5.599}, "sites": [["Na", "4b", 0.246, 0.1655, 0], ["Hg", "2a", 0, 0.3463, 0.4999], ["Ge", "2a", 0, 0.6656, 0.0078], ["O", "2a", 0, 0.3974, 0.9067], ["O", "2a", 0, 0.6726, 0.3211], ["O", "4b", 0.2093, 0.8097, 0.9052]], "relaxed_in": "r²SCAN", "starting_structure": "a calculated one from the Alexandria database"}, "ground_state": {"method": "r²SCAN", "program": "our DFT code", "energy_above_hull_meV_per_atom": 35, "magnetic_order": "none"}, "run_times": {"this_property": ["Our DFT code, r²SCAN single point with Bader charges (16 atoms, 160 k-points): 48 s on 4 vCPUs (Intel Xeon)."]}}